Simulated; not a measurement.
{"formula": "Ca5Ta4O15", "space_group": "P-3c1", "property": "electric field gradients and quadrupole couplings", "method": {"name": "r²SCAN", "program": "dft", "known_error": "In our tests on 74 crystals, 83 quadrupole couplings of various elements lay typically 10% from the measured ones, and within 25% four times in five, though small ones can be far off."}, "notes": ["The gradients are for atoms at rest. Vzz is the tensor's principal value of largest size. A coupling is the size of eQVzz/h, for the isotope's tabulated quadrupole moment Q (Stone, IAEA, INDC(NDS)-0833, 2021). A site's number counts its element's sites in the structure's order.", "Spin–orbit coupling is left out, which can move the gradients at and beside Ta. In our tests it moved some heavy elements' by next to nothing, and Bi's in Bi₂Se₃ by over half.", "The remaining notes are on the crystal's structure and ground state.", "In a wide-gap oxide of Ti, V, Nb, Ta, Mo or W, the gap in r²SCAN is typically 0 to 15% below the measured edge of absorption, by our tests.", "With spin–orbit coupling a gap in r²SCAN is usually too narrow, so it needn't be nearer the real one than the gap without."], "caution": "Some of these results are doubtful; see the notes after them.", "values": {"sites": {"Ca1": {"Vzz_1e21_V_per_m2": -0.53, "asymmetry": 0.0, "isotope": "43Ca", "quadrupole_coupling_size_MHz": 0.527, "highest_NQR_line_MHz": 0.113}, "Ca2": {"Vzz_1e21_V_per_m2": 0.83, "asymmetry": 0.0, "isotope": "43Ca", "quadrupole_coupling_size_MHz": 0.815, "highest_NQR_line_MHz": 0.175}, "Ca3": {"Vzz_1e21_V_per_m2": -0.48, "asymmetry": 0.0, "isotope": "43Ca", "quadrupole_coupling_size_MHz": 0.469, "highest_NQR_line_MHz": 0.1}, "Ta1": {"Vzz_1e21_V_per_m2": 18.7, "asymmetry": 0.0, "isotope": "181Ta", "quadrupole_coupling_size_MHz": 1431, "highest_NQR_line_MHz": 307}, "Ta2": {"Vzz_1e21_V_per_m2": 4.23, "asymmetry": 0.0, "isotope": "181Ta", "quadrupole_coupling_size_MHz": 324, "highest_NQR_line_MHz": 69.5}, "O1": {"Vzz_1e21_V_per_m2": -3.75, "asymmetry": 0.07, "Vzz_axis": "at 85° to its shortest bond (to Ta)", "isotope": "17O", "quadrupole_coupling_size_MHz": 2.32, "highest_NQR_line_MHz": 0.696}, "O2": {"Vzz_1e21_V_per_m2": -0.92, "asymmetry": 0.98, "isotope": "17O", "quadrupole_coupling_size_MHz": 0.573, "highest_NQR_line_MHz": 0.152}, "O3": {"Vzz_1e21_V_per_m2": -2.92, "asymmetry": 0.3, "Vzz_axis": "at 78° to its shortest bond (to Ta)", "isotope": "17O", "quadrupole_coupling_size_MHz": 1.81, "highest_NQR_line_MHz": 0.532}}}, "structure": {"cell": {"a": 5.484, "c": 23.238}, "sites": [["Ca", "2b", 0, 0, 0], ["Ca", "4d", "1/3", "2/3", 0.1169], ["Ca", "4d", "1/3", "2/3", 0.2685], ["Ta", "4c", 0, 0, 0.1569], ["Ta", "4d", "1/3", "2/3", 0.4475], ["O", "6e", 0.5, 0, 0], ["O", "12g", 0.0734, 0.338, 0.1928], ["O", "12g", 0.0976, 0.3223, 0.9044]], "relaxed_in": "r²SCAN", "starting_structure": "a calculated one from the Materials Project"}, "ground_state": {"method": "r²SCAN", "program": "dft", "energy_above_hull_meV_per_atom": 59, "magnetic_order": "none"}, "notes_on_the_results": {"notes": ["By Löwdin's projections, O1's p orbital along the axis of Vzz holds 1.73 electrons, and the two across it 1.64 each on average; O2's p orbital along the axis of Vzz holds 1.67 electrons, and the two across it 1.65 each on average; O3's p orbital along the axis of Vzz holds 1.72 electrons, and the two across it 1.65 each on average. These counts move charge from anions to cations, so they compare only between sites with like neighbours, and to about 0.03 electron. In our tests an imbalance of under 0.2 electron followed the gradient poorly.", "Where the asymmetry is near 1, Vzz's sign and axis say little.", "The remaining notes are on the crystal's structure and ground state.", "Another structure of this formula, one built by analogy with a form of Sr₅Ta₄O₁₅, in space group P-3c1 too but with its atoms arranged differently, lies 57 meV per atom below the crystal.", "The ground state's band edges weren't searched for again with spin–orbit coupling, so its gap with that may be too wide."]}, "run_times": {"this_property": ["r²SCAN single point with electric field gradients (48 atoms, 98 k-points): 16 s on 16 vCPUs (AMD EPYC).", "r²SCAN single point (48 atoms, 98 k-points): 25 s on 16 vCPUs (AMD EPYC).", "Together these used 11 vCPU-minutes."]}}